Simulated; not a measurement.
{"formula": "Au2MnIn", "space_group": "Fm-3m", "property": "orbital make-up of the electronic states", "method": {"name": "r²SCAN, with Löwdin's projections of the states", "program": "our DFT code", "known_error": "In our tests on 61 crystals, our DFT code and VASP agreed within 0.05 eV on a centre and 1 point on a share nine times in ten, but another choice of orbitals often changes a share by 10 to 60% of itself, and typically moves a centre by 0.1 eV, or by 0.3 for an early metal's d and 0.7 for a metal's p."}, "notes": ["Our DFT code projects the states on free atoms' orbitals, made orthogonal by Löwdin's method, and our own script averages over energy, so counts and shares are approximate.", "A shell's centre is the mean energy of the middle 80% of its filled states, over all its element's atoms, and its marks are the means around their 10% and 90% points. Its count includes its share of the bonds, so a formally empty shell has one too.", "Energies are from the Fermi level, and states are counted down to −12 eV, or −17 for In 5s and In 5p. A shell may have gaps between its marks, so its centre is a mean and needn't be a level. Weight in a distant band can pull a mark far out, and the centre too.", "Densities of states are of both spins, and are converged to about 5%, except beside narrow peaks and in dips. Those at the Fermi level are averaged over about 0.1 eV, so beside a steep edge they take in its tail.", "The rest of the states lies in shells that aren't named, such as most elements' outer s, or in no orbital, as between the atoms. Most metals' empty p shells aren't projected on, so their neighbours' counts and shares take in part of that weight.", "These states are calculated without spin–orbit coupling, which would split Au 5d and In 5p.", "The remaining notes are on the crystal's structure and ground state.", "r²SCAN can give a metal moments that are too large, or that the real one lacks, and can choose the wrong order."], "caution": "The crystal's structure or ground state is in some doubt; see the notes after the results.", "structure": {"cell": {"a": 6.604}, "sites": [["Au", "8c", 0.25, 0.25, 0.25], ["Mn", "4a", 0, 0, 0], ["In", "4b", 0.5, 0.5, 0.5]], "relaxed_in": "r²SCAN", "starting_structure": "a calculated one from the Alexandria database"}, "values": {"filled_shells": {"Au 5d": {"electrons_per_atom": 9.7, "centre_eV": -5.17, "lower_mark_eV": -6.4, "upper_mark_eV": -3.6}, "Mn 3d": {"electrons_per_atom": 5.5, "centre_eV": -3.59, "lower_mark_eV": -5.6, "upper_mark_eV": -1.9}, "In 5s": {"electrons_per_atom": 1.4, "centre_eV": -6.5, "lower_mark_eV": -9.3, "upper_mark_eV": -1.4}, "In 5p": {"electrons_per_atom": 2.8, "centre_eV": -3.93, "lower_mark_eV": -7.3, "upper_mark_eV": -0.6}}, "states_at_the_fermi_level_per_eV_per_atom": 0.36, "mean_states_per_eV_per_atom_in_ranges_from_the_fermi_level": {"−1.5 to 0 eV": 0.33, "−0.3 to 0 eV": 0.34, "0 to 0.3 eV": 0.36, "0 to 1.5 eV": 0.38}, "shares_at_the_fermi_level_percent": {"Mn 3d": 30, "In 5p": 29, "Au 5d": 10, "In 5s": 6, "the rest": 24}, "states_at_the_fermi_level_per_eV_per_atom_of_its_element": {"Au 5d": 0.075, "Mn 3d": 0.43, "In 5s": 0.088, "In 5p": 0.42}}, "ground_state": {"method": "r²SCAN", "program": "our DFT code", "energy_above_hull_meV_per_atom": 67, "magnetic_order": "ferromagnetic", "kind_of_order_is_decided_in_this_method": false}, "notes_on_the_results": {"notes": ["Within 1.5 eV of the Fermi level the density of states, per eV and atom and averaged over about 0.1 eV, is highest (0.98) at the upper end of that range. Within 1.5 eV of the Fermi level it is lowest (0.28) at +0.55 eV.", "The remaining notes are on the crystal's structure and ground state.", "The magnetic order is undecided, since the lowest states are too close to rank with confidence."]}, "run_times": {"this_property": ["Our DFT code, r²SCAN single point with density of states, 2 runs (4 atoms, 17×17×17 k-mesh for the density of states, spin-polarised): 28 s (9×9×9 k-mesh) and 50 s (14×14×14 k-mesh) on 4 vCPUs (AMD EPYC)."]}}